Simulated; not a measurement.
{"capacitor": "A film of wurtzite Al₀.₆₇Sc₀.₃₃N (0001), 12 cation planes thick, at the polar bulk's lattice, between Al(111) electrodes", "model": "It's a periodic stack at 0 K, which starts as one domain with abrupt, coherent interfaces, though the search may move their outermost anions. One slab of the electrode joins the film's top to the next image's bottom, which shorts the capacitor. The cell's area is 27.6 Å², each plane has 3 of the film's cations, and the electrodes are strained onto it. The alloy is one ordered arrangement, with the same composition in every layer, and its rarer cations in zigzag chains of neighbours across the film, so its gap can differ from a random alloy's. Unless a change is named, the film starts stoichiometric, in whole bilayers. Polarisation is counted from the flat, layered form's, so it points to the metal-polar face.", "method": "Plane-wave PAW DFT in VASP 6.6.1 at 520 eV, with 6 irreducible k-points, Gaussian smearing of 0.15 eV and no spin. For each face the learned potential PET-MAD proposed structures, from a basin-hopping search of the registry and the outermost atoms' places, at one orientation of the electrode. Where it found several low ones, they were ranked by three DFT steps each, in a film of 6 cation planes whose middle was held as in the bulk. The whole stack's atoms and its third cell vector were then relaxed in r²SCAN+rVV10, with PET-MAD proposing the steps. Every other method is a single point on that structure. A barrier is the distance from the Fermi level to the film's band edge, extrapolated to its outermost cations along the straight line of the electrostatic potential at its middle's atoms, whose slope is the field. In a polar (001) fluorite that line is fitted with a tail from each face, which falls to 31% a plane, so its field is the one that the middle would have without the faces' distortions. r²SCAN+rVV10's edges are those of a crystal that repeats the film's middle, on a Γ-centred mesh and without spin–orbit coupling. Each other method's edges are those, moved by its difference from r²SCAN+rVV10 in the bulk. r²SCAN+rVV10, PBEsol, LDA and RPBE, whose gaps are too small, are each self-consistent in the whole stack, as is TASK, whose gap is wider. The values with HSE06's edges keep r²SCAN+rVV10's potential and Fermi level in the stack. The polarisation is the Berry phase of the crystal that repeats the middle, and the displacement field adds the electrons' response to the film's field, by PBEsol's optical permittivity. A layer's offset is null where it lacks a fifth or more of the bulk's anions. A contact is a pair within 1.2 times the sum of its covalent radii, and isn't a bond where anions lie between two metals.", "known_errors": "These ideal interfaces miss our marks against measured ones, which are rough, oxidised and full of defects. Our 52 barriers with HSE06's edges are a mean of 0.6 eV (28%) off, counting three that we couldn't calculate as wholly wrong, and their changes between electrodes 0.47 eV (94%), with 71% of signs right. In GaN the Fermi level always came out too near the valence band, by up to 1.2 eV. In our own tests, HSE06 in the whole stack differed from its edges alone by a mean of 0.15 eV, and by up to 0.7 (25%). An electrode twice as thick moved two stacks' barriers by up to 0.07 eV (3%), and Quantum ESPRESSO matched VASP's PBEsol barriers to a mean of 0.01 eV (under 1%). The barriers' changes on switching also miss our mark. Eight are a mean of 0.7 eV (130%) from measured ones, which is worse than guessing no change. SrRuO₃'s screening length on BaTiO₃ is 2.1 and 3.4 times two measured ones. An electrode twice as thick moved two stacks' changes by 0.05 eV (14 and 10%). Faces of nearly the same energy can have very different barriers, and the search can miss a lower one. Between HfO₂, Hf₀.₅Zr₀.₅O₂ and ZrO₂ on one electrode, beyond the usual shift between those films, 30% of the barriers differed by over 0.25 eV (14% of their mean), and the worst by 2.5 eV, which can reverse the change on switching. So such a difference may come from the face that was found, and not from the film or electrode.", "numerical_checks": "The relaxation took 7 DFT points, and left a largest force of 0.014 eV/Å. A single point with spin ended with no moment over 0.05 µB. A finer k-mesh moves PBEsol's barriers by up to 0.031 eV (1.1% of its gap), and the voltage across the film from 0.168 to 0.181 V (by 8%).", "the_film's_bulk": {"lattice": "stress-free", "atoms_in_its_cell": 12, "that_cell's_r²SCAN+rVV10_edges_A": [5.636, 5.657, 4.96], "angles_deg": [90.0, 90.0, 119.9], "gaps_eV": {"r²SCAN+rVV10": 3.28, "PBEsol": 2.8, "LDA": 2.75, "RPBE": 2.94, "TASK": 3.93, "HSE06": 4.2}, "the_polar_phase's_r²SCAN+rVV10_polarisation_across_the_film_uC_per_cm2": 106.3, "its_PBEsol_optical_permittivity": 5.7}, "the_electrodes": {"crystal": "fcc Al", "face": "Al(111)", "r²SCAN+rVV10_bulk_a_b_c_A": [3.984, 3.984, 3.984], "principal_strains_to_fit_the_film_percent": [0.5, 0.0], "atomic_planes": 5, "atoms_in_its_first_plane": {"Al": 4}}, "on_switching": {"about": "The downward state is the upward one inverted. Each polarity has its own lowest interfaces, so these include any change in their bonding or registry, which a real electrode may not follow. The effective screening length is ε₀ times the barrier's change over the displacement field's, and is negative where that bonding outweighs the imperfect screening.", "either_electrode": {"electron_barrier_with_the_polarisation_pointing_away_less_towards_it_eV": {"r²SCAN+rVV10": -0.21, "PBEsol": -0.17, "LDA": -0.16, "RPBE": -0.18, "TASK": -0.25, "the_methods_agree_in_sign": "yes", "PBEsol_on_a_finer_k-mesh": -0.18}, "r²SCAN+rVV10_effective_screening_length_A": -0.009}}, "polarised_upwards": {"outcome": "It stays polar, with 101% of the bulk's polarisation across its middle.", "between_the_outermost_cation_planes_A": 27.34, "barriers_at_the_bottom_and_top_eV": {"HSE06's edges on r²SCAN+rVV10's line-up": {"for_electrons": [1.25, 1.46], "for_holes": [2.99, 2.78]}, "r²SCAN+rVV10": {"for_electrons": [0.91, 1.12], "for_holes": [2.41, 2.2]}, "PBEsol": {"for_electrons": [0.69, 0.86], "for_holes": [2.15, 1.98]}, "LDA": {"for_electrons": [0.63, 0.79], "for_holes": [2.15, 2.0]}, "RPBE": {"for_electrons": [0.8, 0.98], "for_holes": [2.19, 2.0]}, "TASK": {"for_electrons": [1.22, 1.48], "for_holes": [2.74, 2.49]}, "PBEsol_on_a_finer_k-mesh": {"for_electrons": [0.66, 0.84], "for_holes": [2.18, 2.0]}}, "upward_field_in_the_film_MV_per_cm": {"r²SCAN+rVV10": 0.8, "PBEsol": 0.6, "LDA": 0.6, "RPBE": 0.7, "TASK": 0.9}, "r²SCAN+rVV10_in_the_middle": {"upward_polarisation_of_its_structure_at_no_field_uC_per_cm2": 107.1, "upward_displacement_field_uC_per_cm2": 107.5, "strain_across_the_film_percent": 0.0}, "r²SCAN+rVV10_cation_planes_from_the_bottom": {"height_A": [0.0, 2.5, 4.99, 7.47, 9.95, 12.43, 14.91, 17.39, 19.88, 22.36, 24.82, 27.34], "cations'_offset_above_their_layer's_anions_A": [0.49, 0.51, 0.51, 0.51, 0.51, 0.51, 0.51, 0.51, 0.51, 0.5, 0.5, 0.55], "that_offset_in_the_bulk_A": [0.5, 0.5, 0.5, 0.5, 0.5, 0.5, 0.5, 0.5, 0.5, 0.5, 0.5, 0.5], "states_at_the_Fermi_level_per_eV_and_cation": [0.03, 0.0038, 0.00053, 9.7e-05, 1.5e-05, 3.8e-06, 5.4e-06, 2.9e-05, 0.00019, 0.0012, 0.0082, 0.067], "cations'_mean_Bader_charge_e": [2.22, 2.23, 2.22, 2.23, 2.23, 2.23, 2.23, 2.23, 2.23, 2.23, 2.23, 2.06]}, "r²SCAN+rVV10_interfaces": {"bottom": {"outermost_cations_to_the_electrode's_first_plane_A": 2.59, "that_plane's_buckling_A": 0.89, "outermost_non-metals'_heights_beyond_those_cations_A": {"N": [0.34, 0.56, 0.57]}, "contacts_from_the_film_to_the_electrode": [{"pair": "N–Al", "per_nm2": 10.9, "shortest_and_mean_A": [1.92, 1.95]}, {"pair": "Sc–Al", "per_nm2": 14.5, "shortest_and_mean_A": [2.97, 3.24]}], "Bader_charge_of_the_electrode's_nearer_half_e_per_nm2": 5.66, "outermost_non-metals'_mean_Bader_charges_e": {"N": -2.29}, "search": "PET-MAD relaxed 192 structures, and DFT tried 4. In J/m² over the chosen one they had 0.00, 0.16, 0.41, 0.45 in r²SCAN+rVV10, roughly, and 0.00, 0.07, 0.30, 0.31 on PET-MAD."}, "top": {"outermost_cations_to_the_electrode's_first_plane_A": 2.7, "that_plane's_buckling_A": 0.08, "outermost_non-metals'_heights_beyond_those_cations_A": {"N": [-0.57, -0.55, -0.52]}, "contacts_from_the_film_to_the_electrode": [{"pair": "Al–Al", "per_nm2": 3.6, "shortest_and_mean_A": [2.73, 2.73]}, {"pair": "Sc–Al", "per_nm2": 10.9, "shortest_and_mean_A": [3.06, 3.13]}], "Bader_charge_of_the_electrode's_nearer_half_e_per_nm2": -2.95, "outermost_non-metals'_mean_Bader_charges_e": {"N": -2.24}, "search": "PET-MAD relaxed 192 structures, and DFT tried 2. In J/m² over the chosen one they had 0.01, 0.00 in r²SCAN+rVV10, roughly, and -0.04, 0.00 on PET-MAD."}}, "r²SCAN+rVV10_structure": {"formula": "N36Sc12Al44", "cell_A": [[5.636, 0.0, 0.0], [-2.818, 4.905, 0.0], [1.663, -0.121, 42.193]], "only_these_atoms_are_printed": "those from 0.7 Å inside the outermost cations' planes to 3.7 Å outside", "atoms_x_y_z_A": "Al 0.06 0.10 -3.18; Al 1.61 2.78 -2.45; Al 4.34 2.26 -2.44; Al 2.50 0.16 -2.29; N 1.77 3.18 -0.57; N -1.03 1.98 -0.56; N 2.15 0.12 -0.34; Sc -0.02 0.12 -0.21; Al 2.86 1.81 0.10; Al 0.05 3.34 0.11; N 0.10 3.26 26.78; N 2.93 1.89 26.79; N 5.52 0.13 26.82; Al 1.91 3.39 27.31; Al -0.91 1.77 27.33; Sc 1.92 0.12 27.39; Al -1.13 3.30 30.02; Al 0.31 0.89 30.02; Al 1.71 3.30 30.03; Al 3.14 0.83 30.10"}}, "notes_on_the_results": {"doubts": ["In this stack, the bottom electrode's plane 1, counted from the film, rearranged, with atoms 0.4 Å (rms) from its crystal's sites."]}, "run_times": ["r²SCAN+rVV10 relaxation of the film's bulk crystal in VASP (12 atoms): 1,844 s on 32 vCPUs (AMD EPYC).", "r²SCAN+rVV10, PBEsol, LDA, RPBE, TASK band edges of the film's bulk crystal in VASP (12 atoms): 82 s on 32 vCPUs (Intel Xeon).", "HSE06 band edges of the film's bulk crystal in VASP (12 atoms): 927 s on 32 vCPUs (AMD EPYC).", "r²SCAN+rVV10 Berry phases and PBEsol optical permittivity of the film's bulk crystal in VASP (12 atoms): 672 s on 32 vCPUs (AMD EPYC).", "r²SCAN+rVV10 relaxation of an electrode's bulk crystal in VASP (4 atoms): 194 s on 16 vCPUs (AMD EPYC).", "search for an interface's structure with the learned potential PET-MAD, 2 runs (44 atoms): 204 to 251 s each on 32 vCPUs (AMD EPYC, Intel Xeon).", "first relaxation of a capacitor with the learned potential PET-MAD, 6 runs (56 to 92 atoms): 14 to 25 s each on 8 vCPUs (AMD EPYC, Intel Xeon).", "r²SCAN+rVV10 relaxation of a capacitor in VASP, with steps from PET-MAD, 6 runs (56 to 92 atoms): 546 to 3,057 s each on 32 vCPUs (AMD EPYC, Intel Xeon).", "r²SCAN+rVV10 single point of a capacitor in VASP, with Bader charges by critic2 (92 atoms): 529 s on 32 vCPUs (AMD EPYC).", "PBEsol, LDA, RPBE single points of a capacitor in VASP (92 atoms): 589 s on 32 vCPUs (AMD EPYC).", "PBEsol single point of a capacitor in VASP (92 atoms): 515 s on 32 vCPUs (AMD EPYC).", "r²SCAN+rVV10 single point of a capacitor with spin in VASP (92 atoms): 1,321 s on 32 vCPUs (AMD EPYC).", "TASK single point of a capacitor in VASP (92 atoms): 570 s on 32 vCPUs (Intel Xeon).", "r²SCAN+rVV10 band edges and Berry phase of a crystal that repeats the film's middle in VASP (12 atoms): 79 s on 32 vCPUs (AMD EPYC)."]}